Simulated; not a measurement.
{"reaction": "[ZrCl₄(H₂O)₂] + Cl⁻ ⇌ [ZrCl₅(H₂O)]⁻ + H₂O", "what": "Binding of Cl⁻, to give Zr(IV) with 5 × chloride, at a net charge of −1", "ligand": {"name": "chloride", "as_a_neutral_molecule": "HCl", "SMILES_without_its_movable_protons,_and_with_its_donors_numbered": "[Cl-:1]"}, "about": "An equilibrium in water at 25 °C and infinite dilution, of the sort that decides what wet etches, cleans and polishes dissolve and keep in solution. A complex here has one central atom, and is given in its lowest form found, with whatever number of bound waters that has. Ions and ligands are crossed to fill series, so many of these species would really precipitate, polymerise or react further, or form too slowly to be seen, and none of that is considered.", "series": ["Binding of Cl⁻, to give M(IV) with 5 × chloride, at a net charge of −1", "Binding of L, with a charge of −1, to give Zr(IV) with 5 × L, at a net charge of −1", "Binding of Cl⁻, to give Zr(IV) with n × chloride, at a net charge of +4 − n"], "method": {"solvent": "There are two models of the water, both inside a continuum. The fuller one gives each solute 12 explicit outer waters, beyond any that are bound to its centre. The other has no outer waters. The continuum has no hydrogen bonds, and hydrates small or highly charged ions too weakly, so without outer waters a reaction that neutralises charge is often too favourable by many powers of ten.", "structures": "The learned potential OrbMol-v2, with a cheap continuum and corrections from DFT, searched the number of bound waters, the donors, the protons' places, the shape and the conformation. The lowest forms were then relaxed in B3LYP-D4 by PySCF, in C-PCM water with SMD's radii, with def2-SVP on H to F, def2-TZVP on heavier atoms (less the main groups' f functions), and diffuse functions on N, chalcogens and halogens. They were ranked by their free energy in ωB97M-V, the main method, less 8 kJ/mol for each bound water, which is our estimate of its gain from outer waters. The lowest was given outer waters, as were any close second and any likely form with one or two more bound waters, which may last only among outer ones. The lowest of those was then taken, by that method and the potential's vibrations, or by DFT's own where those were in doubt. It's used in every method. The model with no outer waters uses the form from which that cluster was begun, which needn't be its own lowest. Except under its clusters, a species is described below as it is with no outer waters.", "outer_waters": "The learned potential searched about 250 arrangements of the outer waters on that form, and B3LYP-D4 relaxed the whole of the likeliest cluster in which the solute keeps its protons and ligands. Its vibrations are from one-sided differences of DFT's forces, less the potential's estimate of their anharmonic error. A solute X has the chemical potential of X(H₂O)₁₂, less that of (H₂O)₁₂ at a twelfth of the liquid's concentration. One minimum so stands for the liquid's many arrangements. Bound waters may come off as it relaxes, which leaves more than 12 outer ones, and those further ones are subtracted at water's own chemical potential. The solute's conformation isn't searched again among the waters, so it may keep an inner hydrogen bond that they would really open. A free ligand, or an ion with only water's ligands, usually has the mean of two or three independent searches. Any CCSD(T) value with outer waters is ωB97M-V's, plus what CCSD(T) changes in the reaction without them, in which each proton is for this counted as H₃O⁺ less H₂O. There is none if a species has another form among the waters.", "free_energies": "All methods share the terms for nuclear motion: a rigid rotor with B3LYP-D4's unscaled harmonic vibrations, from differences of its forces, with Grimme's free-rotor entropy for modes under about 100 cm⁻¹. Small imaginary wavenumbers, which waters' nearly free turns often give, count as real. The terms include the spin's multiplicity and the symmetry number, which for a complex and its clusters is that of its donors on the nearest ideal polyhedron, halved if it's chiral and its ligand isn't. A linear complex has the whole molecule's, if that is larger. Other forms, conformers and orbital degeneracy aren't counted. Solutes are at 1 mol/L, and water is the pure liquid.", "stand_ins": "So it searched again, with a closed-shell element standing in for the centre, for the outer waters of [ZrCl₄(H₂O)₂], and for the forms and outer waters of [ZrCl₅(H₂O)]⁻. DFT relaxed both results with the real element, and the second was taken if it was clearly lower or a new form.", "energies": "Final energies are single points by PySCF, in the def2-TZVPD basis with density fitting, in SMD's continuum of water at 25 °C, with SMD18's radii for Br and I and at least 2 Å for each metal. Elements past Kr have def2's scalar-relativistic core potentials, and there is no other relativity, no spin–orbit coupling and no counterpoise correction. The second continuum is C-PCM, with 1.2 times the van der Waals radii (1.32 Å for H, and at least 2.4 Å for metals) and no surface tensions. The values in a vacuum are on the same structures. There most ions with two or more negative charges don't bind their last electrons, which only the basis holds in. CCSD(T) is a composite estimate of its basis limit in a vacuum, with ωB97M-V's solvation energy added: Hartree–Fock in quadruple zeta, MP2's correlation extrapolated from triple and quadruple zeta (both by PySCF), and Psi4's DLPNO-CCSD(T) less its local MP2 in triple zeta, with its normal cut-offs, but for a tight one on pairs and looser ones on triples. The bases are jun-cc-pV(n+d)Z for H, B to F and Al to Cl, cc-pwCVnZ for the d block, and aug-cc-pwCVnZ less its highest diffuse shell for the heavier p block, with core potentials from Cu on. The d block's outer cores and the heavier p block's d shells are correlated, and other cores are frozen. On 14 small reactions of ours, the local approximation was 0.014 eV (0.6% of their mean size) from canonical CCSD(T) on average, and at most 0.04 eV (3%), and bound every complex a little too weakly. ", "water": "With outer waters, a water molecule's chemical potential is the step from (H₂O)₁₂ to (H₂O)₁₃, by the means of about 16 searches of each. Without them, it's that of one molecule in the continuum, at 55.34 mol/L.", "properties": "Charges, spins and Wiberg's bond orders are of ωB97M-V's orbitals in SMD, in intrinsic atomic orbitals that are built on the free atoms' Hartree–Fock orbitals. The frontier levels are that calculation's too, where the lowest empty one is often a diffuse state, and the dipole is about the centre of mass.", "tests": "Of 464 species that were searched again with twice the starts, 13 came out over 14 kJ/mol lower with outer waters, which is 2.5 powers of ten in a constant, and 13 as much higher. The largest fall was 25 kJ/mol. Of 925 searches of outer waters on ions that had several, 1 ended over 25 kJ/mol above their middle one, or the lower of two. Such a stray is left out, but wouldn't be noticed in a complex with a ligand, which nearly always has only one. In 189 reactions with no outer waters, ωB97M-V/def2-QZVPPD was 2.9 kJ/mol from the main method on average (4.2% of their free energies' mean size). In 189 reactions with no outer waters, ωB97M-V by Psi4 was 0.9 kJ/mol from the main method on average (1.3% of their free energies' mean size).", "runs": "The runs below include those on rival forms, whose warnings needn't apply to the forms that are used."}, "results": [{"model": "with 12 outer waters", "equation": "[ZrCl₄(H₂O)₂] + Cl⁻ ⇌ [ZrCl₅(H₂O)]⁻ + H₂O", "known_error": "Against 553 binding constants that were measured, or follow from measured constants, ωB97M-V's values with 12 outer waters were 2.5 powers of ten off on average (50% of their mean size), with a mean error of +1.8. The other methods' average misses were: PBE0-D3(BJ) 3.3, r²SCAN-D4 2.9, CCSD(T) 2.5 (on 131). Between like-charged cases that differ only in the ion or the ligand, the 2741 changes were off by 67% of their measured mean size, and 92% of the 1754 of a power of ten or more had the right sign. Within one oxidation state, the 2708 changes were off by 67% of their measured mean size, and 92% of the 1736 of a power of ten or more had the right sign. The check of ωB97M-V, whose marks were 2 powers of ten, 50% and 85%, was missed. For the 270 with a ligand that we class, like this one, as binding by one donor, the mean error was +0.3, with a standard deviation of 1.9. For the 16 with this case's charges, the mean error was −0.1, with a standard deviation of 2.0. For the 8 with this ion, the mean error was −1.1, with a standard deviation of 2.5. For the 39 with this ligand, the mean error was −1.0, with a standard deviation of 2.0.", "scatter": "Independent searches of one solute's outer waters scatter by about 6 kJ/mol, which here is a standard deviation of about 1.5 in the value.", "log₁₀ K of binding": {"ωB97M-V": -0.7, "PBE0-D3(BJ)": -0.8, "r²SCAN-D4": -1.7, "CCSD(T)": 0.5}, "agreement": "The 4 methods differ in sign, and span 2.2. They share the structures and the model of the water, whose errors aren't in that spread."}, {"model": "with no outer waters", "equation": "[ZrCl₄(H₂O)₂] + Cl⁻ ⇌ [ZrCl₅(H₂O)]⁻ + H₂O", "known_error": "Against 553 binding constants that were measured, or follow from measured constants, ωB97M-V's values with no outer waters were 9.3 powers of ten off on average (185% of their mean size), with a mean error of +9.3. The other methods' average misses were: PBE0-D3(BJ) 10.0, r²SCAN-D4 10.1, LC-ωPBE-D3(BJ) 10.4, CCSD(T) 9.1 (on 188). Between like-charged cases that differ only in the ion or the ligand, the 2741 changes were off by 121% of their measured mean size, and 93% of the 1754 of a power of ten or more had the right sign. Within one oxidation state, the 2708 changes were off by 120% of their measured mean size, and 93% of the 1736 of a power of ten or more had the right sign. The check of ωB97M-V, whose marks were 2 powers of ten, 50% and 85%, was missed. For the 270 with a ligand that we class, like this one, as binding by one donor, the mean error was +6.9, with a standard deviation of 5.1. For the 16 with this case's charges, the mean error was +8.7, with a standard deviation of 4.2. For the 8 with this ion, the mean error was +14.1, with a standard deviation of 4.7. For the 39 with this ligand, the mean error was +8.3, with a standard deviation of 4.2.", "log₁₀ K of binding": {"ωB97M-V": 8.0, "PBE0-D3(BJ)": 8.6, "r²SCAN-D4": 8.3, "LC-ωPBE-D3(BJ)": 8.6, "CCSD(T)": 9.2}, "agreement": "The 5 methods agree in sign, and span 1.2, or 15% of ωB97M-V's value. They share the structures and the model of the water, whose errors aren't in that spread.", "in_another_continuum": {"ωB97M-V in C-PCM": 6.6}}], "free_energy's_parts_kJ_per_mol": {"ωB97M-V energy in a vacuum": -189.8, "ωB97M-V SMD solvation": 146.3, "B3LYP-D4 nuclear motion, with spin and symmetry": -2.2, "total with no outer waters": -45.7, "ωB97M-V change to the model with outer waters": 49.6, "total with 12 outer waters": 3.8}, "species": [{"species": "[ZrCl₄(H₂O)₂]", "spin": "singlet", "coordination_number": 6, "shape": "octahedral", "opposite_each_other": ["Cl and Cl", "Cl and H₂O", "Cl and H₂O"], "bonds_to_the_centre": [{"donor": "Cl", "B3LYP-D4_lengths_Å": [2.406, 2.412, 2.449, 2.452], "ωB97M-V_bond_orders": [0.92, 0.91, 0.8, 0.79]}, {"donor": "H₂O", "B3LYP-D4_lengths_Å": [2.252, 2.278], "ωB97M-V_bond_orders": [0.36, 0.33]}], "ωB97M-V_charges_e": {"Zr": 1.3, "Cl, on average": -0.43, "H₂O, on average": 0.22}, "most_positive_proton": {"on": "O", "ωB97M-V_charge_e": 0.452, "B3LYP-D4_bond_length_Å": 0.972}, "ωB97M-V_levels_eV": {"highest filled": -10.561, "lowest empty": -0.107}, "ωB97M-V_dipole_D": 13.47, "ωB97M-V_SMD_solvation_energy_kJ_per_mol": -131.8, "CCSD_T1_diagnostic": 0.0155, "B3LYP-D4_zero_point_energy_kJ_per_mol": 139.0, "symmetry_number": 2, "searched": {"relaxations by the learned potential": 352, "constitutions ranked by DFT": 19, "forms that DFT began to relax": 8}, "forms_compared_with_outer_waters": {"about": "Each is from its own search, and as DFT left it. Their free energies are by ωB97M-V and the learned potential's vibrations, and are unsure by about 10 kJ/mol. ", "forms": [{"form": "[ZrCl₄(H₂O)₂]", "spin": "singlet", "shape": "octahedral", "donors": {"Cl": 4, "H₂O": 2}, "free_energy_kJ_per_mol": 0}, {"form": "[ZrCl₄(H₂O)₃]", "spin": "singlet", "shape": "pentagonal bipyramidal", "donors": {"Cl": 4, "H₂O": 3}, "free_energy_kJ_per_mol": 5}]}, "its_clusters_with_outer_waters": [{"hydrogen_bonds_given_to_the_outer_waters": 4, "hydrogen_bonds_taken_from_them": 3, "ωB97M-V_charge_on_them_e": 0.29, "B3LYP-D4_bonds_to_the_centre_Å": {"Cl": [2.434, 2.436, 2.488, 2.535], "H₂O": [2.147, 2.177]}, "ωB97M-V_chemical_potential_less_that_with_no_outer_waters_kJ_per_mol": -14.7}]}, {"species": "Cl⁻", "spin": "singlet", "ωB97M-V_most_negative_donor's_charge_e": -1.0, "ωB97M-V_levels_eV": {"highest filled": -8.9, "lowest empty": 2.17}, "ωB97M-V_dipole_D": 0.0, "ωB97M-V_SMD_solvation_energy_kJ_per_mol": -269.7, "CCSD_T1_diagnostic": 0.0066, "B3LYP-D4_zero_point_energy_kJ_per_mol": 0.0, "symmetry_number": 1, "its_clusters_with_outer_waters": [{"hydrogen_bonds_given_to_the_outer_waters": 0, "hydrogen_bonds_taken_from_them": 4, "ωB97M-V_charge_on_them_e": -0.25, "ωB97M-V_chemical_potential_less_that_with_no_outer_waters_kJ_per_mol": -32.2}, {"hydrogen_bonds_given_to_the_outer_waters": 0, "hydrogen_bonds_taken_from_them": 4, "ωB97M-V_charge_on_them_e": -0.27, "ωB97M-V_chemical_potential_less_that_with_no_outer_waters_kJ_per_mol": -30.5}, {"hydrogen_bonds_given_to_the_outer_waters": 0, "hydrogen_bonds_taken_from_them": 4, "ωB97M-V_charge_on_them_e": -0.26, "ωB97M-V_chemical_potential_less_that_with_no_outer_waters_kJ_per_mol": -31.9}]}, {"species": "[ZrCl₅(H₂O)]⁻", "spin": "singlet", "coordination_number": 6, "shape": "octahedral", "opposite_each_other": ["Cl and Cl", "Cl and Cl", "Cl and H₂O"], "bonds_to_the_centre": [{"donor": "Cl", "B3LYP-D4_lengths_Å": [2.424, 2.47, 2.471, 2.48, 2.484], "ωB97M-V_bond_orders": [0.88, 0.76, 0.76, 0.74, 0.74]}, {"donor": "H₂O", "B3LYP-D4_lengths_Å": [2.292], "ωB97M-V_bond_orders": [0.32]}], "ωB97M-V_charges_e": {"Zr": 1.2, "Cl, on average": -0.48, "H₂O": 0.2}, "most_positive_proton": {"on": "O", "ωB97M-V_charge_e": 0.445, "B3LYP-D4_bond_length_Å": 0.972}, "ωB97M-V_levels_eV": {"highest filled": -9.938, "lowest empty": 0.165}, "ωB97M-V_dipole_D": 7.78, "ωB97M-V_SMD_solvation_energy_kJ_per_mol": -224.4, "CCSD_T1_diagnostic": 0.0149, "B3LYP-D4_zero_point_energy_kJ_per_mol": 76.7, "symmetry_number": 4, "searched": {"relaxations by the learned potential": 704, "constitutions ranked by DFT": 25, "forms that DFT began to relax": 11}, "B3LYP-D4_harmonic_wavenumbers_cm⁻¹": "31i 65 82 94 129 130 138 145 153 176 232 250 280 287 293 324 348 551 1575 3732 3809", "B3LYP-D4_atoms_Å": "Zr 0.000 0.000 0.000; Cl -1.423 1.979 -0.397; Cl 1.897 -1.581 0.063; Cl 0.839 1.047 2.086; Cl -1.622 -1.358 1.183; Cl -0.680 -0.916 -2.206; O 1.533 1.268 -1.138; H 2.334 0.881 -1.532; H 1.285 2.028 -1.690", "its_clusters_with_outer_waters": [{"hydrogen_bonds_given_to_the_outer_waters": 2, "hydrogen_bonds_taken_from_them": 6, "ωB97M-V_charge_on_them_e": 0.05, "B3LYP-D4_bonds_to_the_centre_Å": {"Cl": [2.445, 2.485, 2.491, 2.505, 2.506], "H₂O": [2.157]}, "ωB97M-V_chemical_potential_less_that_with_no_outer_waters_kJ_per_mol": -5.7}], "the_first_cluster's_B3LYP-D4_atoms_Å": "Zr 0.000 0.000 0.000; Cl -1.064 2.183 0.619; Cl 1.299 -2.044 -0.642; Cl 0.730 -0.293 2.364; Cl -2.051 -1.281 0.366; Cl -0.571 0.439 -2.379; O 1.839 1.067 -0.361; H 2.720 0.840 0.064; H 1.914 2.025 -0.700; O 4.009 2.861 5.355; H 3.675 2.575 4.473; H 4.954 2.648 5.339; O 1.697 4.024 1.530; H 1.972 3.950 0.588; H 0.800 3.648 1.527; O 2.195 1.244 -4.030; H 1.389 1.298 -3.487; H 2.781 1.967 -3.711; O 0.301 -3.063 -3.733; H 0.395 -2.691 -2.840; H 1.215 -3.036 -4.098; O 4.148 0.681 0.839; H 4.287 -0.224 1.158; H 3.893 1.212 1.639; O 3.027 2.071 2.883; H 2.580 2.820 2.405; H 2.322 1.405 2.982; O -0.426 4.083 -2.044; H -0.670 3.693 -2.898; H -0.829 3.492 -1.380; O 4.058 3.007 -2.945; H 4.669 3.610 -3.393; H 4.612 2.309 -2.500; O 2.924 -2.875 -4.698; H 3.221 -2.184 -4.057; H 3.452 -3.659 -4.484; O 5.289 0.937 -1.726; H 5.003 0.955 -0.789; H 4.733 0.229 -2.126; O 3.480 -0.870 -2.884; H 2.905 -1.152 -2.149; H 2.982 -0.128 -3.318; O 2.098 3.508 -1.157; H 1.261 3.768 -1.613; H 2.817 3.477 -1.834"}], "run_times": ["a search by a learned potential (OrbMol-v2, with a cheap continuum), with single points by B3LYP-D4 in C-PCM water in PySCF, 3 runs (3 to 20 atoms): 18 to 162 s each on 8 vCPUs (AMD EPYC, Intel Xeon).", "relaxation of the likeliest forms by B3LYP-D4 in C-PCM water, in PySCF, 3 runs (12 to 17 atoms): 213 to 834 s each on 8 vCPUs (AMD EPYC).", "a search by a learned potential (OrbMol-v2, with a cheap continuum), with single points and forces by B3LYP-D4 in C-PCM water in PySCF, 2 runs (18 to 20 atoms): 162 to 254 s each on 8 vCPUs (AMD EPYC, Intel Xeon).", "relaxation of the likeliest forms by B3LYP-D4 in C-PCM water, in PySCF (3 atoms): 17 s on 4 vCPUs (AMD EPYC).", "vibrations by B3LYP-D4 in C-PCM water, in PySCF (3 atoms): 5 s on 4 vCPUs (AMD EPYC).", "def2-TZVPD single points in PySCF, in four functionals in SMD water, and in ωB97M-V also in C-PCM and a vacuum, 8 runs (1 to 14 atoms): 9 to 436 s each on 4 vCPUs (AMD EPYC, Intel Xeon).", "vibrations by B3LYP-D4 in C-PCM water, in PySCF, 2 runs (9 to 11 atoms): 105 to 109 s each on 16 vCPUs (AMD EPYC).", "a search for forms with more bound waters by a learned potential (OrbMol-v2, with a cheap continuum), with single points by B3LYP-D4 in C-PCM water in PySCF, 2 runs (15 to 17 atoms): 67 to 91 s each on 8 vCPUs (AMD EPYC).", "a search of outer waters by a learned potential (OrbMol-v2, with a cheap continuum), 6 runs (37 to 50 atoms): 419 to 947 s each on 32 vCPUs (AMD EPYC).", "relaxation with outer waters by B3LYP-D4 in C-PCM water, in PySCF, 9 runs (37 to 50 atoms): 310 to 1,669 s each on 16 vCPUs (AMD EPYC, Intel Xeon).", "a search of outer waters by a learned potential (OrbMol-v2, with a cheap continuum), with a closed-shell stand-in for the centre, 3 runs (45 to 50 atoms): 549 to 1,330 s each on 32 vCPUs (AMD EPYC, Intel Xeon).", "def2-TZVPD single points in PySCF, in three functionals in SMD water, 3 runs (45 to 50 atoms): 737 to 1,176 s each on 16 vCPUs (AMD EPYC, Intel Xeon).", "vibrations with outer waters by B3LYP-D4 in C-PCM water, in PySCF, 7 runs (37 to 47 atoms): 642 to 1,794 s each on 32 vCPUs (AMD EPYC, Intel Xeon).", "single point by B3LYP-D4 in C-PCM water, in PySCF (1 atoms): 11 s on 4 vCPUs (AMD EPYC).", "def2-TZVPD single points in PySCF, in three functionals in SMD water, 3 runs (37 atoms): 535 to 639 s each on 8 vCPUs (AMD EPYC, Intel Xeon).", "a search by a learned potential (OrbMol-v2, with a cheap continuum and a closed-shell stand-in for the centre), with single points and forces by B3LYP-D4 in C-PCM water in PySCF, 2 runs (12 to 15 atoms): 139 to 168 s each on 8 vCPUs (AMD EPYC)."]}